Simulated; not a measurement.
{"formula": "LaRh6Ga12", "space_group": "R-3m", "property": "optical response and colour of a metal", "method": {"name": "r²SCAN", "program": "dft", "known_error": "In our tests on 21 metals, its reflectance near 633 nm missed the measured one by 4 percentage points in the median, but by 19 to 28 in copper, TiN and AuAl₂, and in an earlier test by 38 in VN."}, "notes": ["The spectrum is that of independent particles, without local fields or spin–orbit coupling. The free electrons' damping isn't calculated, but taken as 0.1 eV. The transitions between bands are smeared by 0.1 eV, and their lifetimes, which would smooth peaks and dips, are left out.", "A reflectance is a flat surface's at normal incidence, and the colour is that of its mirror reflection in daylight. They and ε are means over polarisations. The film is free-standing and has that mean ε, and the sunlight is AM1.5G. The sphere is far smaller than the wavelength, and a value for a range is a mean over photon energy.", "r²SCAN misplaces the f levels of La, so the transitions from or to them are unreliable.", "The lowest plasmon is taken as the first energy at which ε₁ rises through zero with an ε₂ under 2, or under 5 if that zero is sharp. The strongest peak of energy loss can lie far higher. Over 8 eV ε₁ often grazes zero, so the plasmon can be many eV wide, and another zero could have counted. Its energy hasn't been tested against measurement."], "values": {"unscreened_plasma_energy_of_free_electrons_eV": 3.08, "least_unscreened_plasma_energy_over_polarisations_eV": 2.74, "polarisation_of_plasmon_and_onset": "across c", "lowest_plasmon_eV": 15.41, "interband_onset_eV": null, "reflectance_percent": {"450 nm": 47, "550 nm": 50, "633 nm": 50, "650 nm": 50}, "permittivity_at_633_nm": {"ε1": 2.4, "ε2": 18}, "interband_ε2": {"0.5 eV": 71, "0.75 eV": 40, "1 eV": 35, "1.25 eV": 31, "1.5 eV": 23, "2 eV": 18, "3 eV": 15, "5 eV": 9.3}, "colour_CIELAB": {"L*": 76, "a*": 0, "b*": 2, "C*": 2}, "sunlight_absorbed_by_an_opaque_piece_percent": 44, "daylight_through_a_10_nm_film_percent": 25, "width_of_hyperbolic_range_eV": 0.0, "absorption_of_a_small_sphere_in_water_um2_per_um3": {"400 to 700 nm": 14, "700 to 1350 nm": 5.6}, "mean_interband_ε2_from_800_to_2500_nm": 37}, "structure": {"cell": {"a": 11.319, "c": 8.556}, "sites": [["La", "3a", 0, 0, 0], ["Rh", "18h", 0.139, 0.861, 0.5875], ["Ga", "18g", 0.3838, 0, 0.5], ["Ga", "18h", 0.0923, 0.9077, 0.3176]], "relaxed_in": "r²SCAN", "starting_structure": "a calculated one from the Alexandria database"}, "ground_state": {"method": "r²SCAN", "program": "dft", "energy_above_hull_meV_per_atom": 66, "magnetic_order": "none"}, "notes_on_the_results": {"notes": ["The free electrons' plasma energy is 3.08 eV (3.2 across c and 2.7 along c). The plasmon is given for light polarised across c, where the crystal conducts best. That polarisation's ε₁ first rises through zero at 1.65 eV, but with an ε₂ of 19 that is too damped to count as a plasmon. The lowest zero that is sharp, or has little loss, is the plasmon at 15.41 eV.", "For light polarised across c, the ε₂ of the transitions between bands is already over 1 at 0.3 eV, the lowest energy that is looked at, so no onset is given. A clear window, in which it stays under 1 just above the plasmon, is looked for only where the plasmon lies under 5 eV.", "At 633 nm, by axis, ε is 3.7 + 18i across c and −0.26 + 18i along c. Depending on the polarisation, it reflects 49% across c and 52% along c, a contrast of 4 points by the unrounded values.", "The absorption of a small sphere of it in water has no strong, clear peak between 0.5 and 5 eV, but rises to 55 μm² per μm³ by 5 eV. The sphere's plasmon needs ε₁ near −3.5 and a small ε₂.", "From 3.06 eV to 4.18 eV, ε₁ is negative for one polarisation and positive for another, and that is the widest of several such stretches. But to count as hyperbolic it has to be larger in size than ε₂ in both, and no such range is 0.05 eV wide. Within that stretch it comes nearest at 3.32 eV, where ε is −1.5 + 13i across c and 2.0 + 15i along c."]}, "run_times": {"this_property": ["r²SCAN single point with independent-particle optics (19 atoms, 6×6×6 k-mesh, 272 bands, k·p interpolation between the k-points): 8.5 min on 4 vCPUs (Intel Xeon)."]}}